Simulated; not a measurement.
{"formula": "VO2", "space_group": "C2/c", "property": "band gap and magnetic moments under pressure", "method": {"name": "r²SCAN+U (U = 1 eV on V), from cells of slightly less and more volume with the shape and atoms relaxed, at 0 K", "program": "dft", "known_error": "In our tests of r²SCAN on nine mostly stiff crystals without moments, the gap's dE/d ln V was on average 1.0 eV from the measured one and its dE/dP 7 meV per GPa, though a soft crystal's error per GPa can be many times that, and those tests say nothing of a magnet's slopes."}, "notes": ["The remaining notes are on the crystal's structure and ground state.", "r²SCAN+U can choose the wrong magnetic order, or give one to a crystal that really has none.", "A U can give moments to a compound with one d electron that really has none, as it does the metal SrVO₃, and VO₂, whose ions really pair."], "caution": "Some of these results are doubtful; see the notes after them.", "values": {"gap_slope_with_pressure_meV_per_GPa": null, "gap_slope_with_log_volume_eV": null, "least_direct_gap_slope_with_log_volume_eV": null, "log_moment_slope_with_log_volume": 0.43, "hydrostatic_bulk_modulus_GPa": 117}, "measured": ["Measured on VO2 (monoclinic M1, P21/c): bulk modulus 194 GPa (single crystal, 300 K, single-crystal XRD equation of state).", "Measured on VO2 (monoclinic M1, P21/c): bulk modulus 213 GPa (300 K, high-pressure powder XRD)."], "structure": {"cell": {"a": 5.517, "b": 8.229, "c": 8.998, "beta": 94.74}, "sites": [["V", "4e", 0, 0.2476, 0.25], ["V", "8f", 0.2442, 0.0624, 0.485], ["O", "8f", 0.0698, 0.0801, 0.1107], ["O", "8f", 0.0889, 0.4232, 0.1098], ["O", "8f", 0.2085, 0.2397, 0.6355]], "relaxed_in": "r²SCAN+U (U = 1 eV on V)", "starting_structure": "a calculated one from the Alexandria database"}, "ground_state": {"method": "r²SCAN+U", "program": "dft", "energy_above_hull_meV_per_atom": 66, "band_gap_eV": 0.76, "magnetic_order": "ferromagnetic"}, "notes_on_the_results": {"notes": ["With 2% less and more volume (steps of 0.02 in ln V), and the shape and atoms relaxed, in the same magnetic order, the pressure changes by +2.46 and −2.24 GPa, which is a bulk modulus of 117 GPa. Each 1% of volume changes a by 0.56%, b by 0.13% and c by 0.30%, and the angles too.", "The r²SCAN+U gap changes by −38 meV when squeezed and by +50 meV when stretched. Those make no single slope. The squeezed side alone gives a dE/d ln V of 1.90 eV and the stretched side 2.49, and neither counts as a result.", "The least direct gap changes by −38 meV when squeezed and by +50 meV when stretched. Those make no single slope. The squeezed side alone gives a dE/d ln V of 1.90 eV and the stretched side 2.49, and neither counts as a result.", "The integral of the spin density's size, which is 0.40 μB per atom, changes by −0.85% when squeezed and by +0.89% when stretched, so d ln m/d ln V is 0.43. The net moment doesn't change.", "The remaining notes are on the crystal's structure and ground state.", "The crystal's relaxation began in space group P1 with 18 atoms in the primitive cell, and ended within 0.03 Å of the higher symmetry of space group C2/c.", "The crystal lies 66 meV per atom above another structure of this formula, one from our own calculations in space group P2_1/c.", "Another structure of this formula, a measured one (COD 3000344) in space group P2_1/c, lies 57 meV per atom below the crystal."]}, "run_times": {"this_property": ["r²SCAN+U relaxation in a fixed cell, 7 runs (18 atoms, 180 k-points, spin-polarised): from 24 s (1 step) to 82 s (7 steps) on 16 vCPUs (AMD EPYC), summing to 7.2 min.", "r²SCAN+U single point with band energies, 3 runs (18 atoms, 180 k-points, bands at 55 k-points, spin-polarised): 18 to 21 s each on 16 vCPUs (AMD EPYC), summing to 58 s.", "Together these used 2.2 vCPU-hours."]}}